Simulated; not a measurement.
{"formula": "Mg3RuPd2Sn3", "space_group": "P-62m", "property": "surface energy and work function", "of": {"face": "(1 1 -2 0)", "terminations": ["2 Sn, with RuPd2 at 1.06 Å beneath it as cut", "Sn, with 2 Mg at 0.66 Å beneath it as cut"]}, "method": {"name": "r²SCAN on a slab", "program": "dft", "known_error": "In our r²SCAN tests, work functions were 0.2 eV too low on average and up to 0.7 (37 faces of 16 crystals), and five elements' mean surface energies within 21% of measurement; compounds' are untested."}, "notes": ["The surface stress is rough: in our test on one face of a metal, it went from 0.8 to 1.9 N/m with the mesh and the thickness.", "The cut breaks 22.6 Mg–Sn (3.05 to 3.10 Å), 9.1 Mg–Pd (2.89 Å), 9.1 Pd–Sn (2.75 Å) and 2.3 Mg–Ru (2.91 Å) bonds per nm², for the two new faces together.", "The slab's two sides differ, so its energy and stress are their means, and any pair of numbers is in the order of the terminations.", "The slab is bare and stoichiometric. A learned potential (PET-OMat) chose its cut and starting positions, from which r²SCAN relaxed it, with its middle held. A reconstruction may have been missed, and no other thickness was tried.", "The values leave out spin–orbit coupling."], "values": {"mean_surface_energy_J_per_m2": 1.07, "work_function_eV": [4.51, 4.02], "mean_tensile_surface_stress_averaged_over_directions_N_per_m": 1.6, "outer_atoms_move_out_from_slab_middle_A": [{"Sn": 0.04}, {"Sn": -0.07}]}, "structure": {"cell": {"a": 7.566, "c": 3.369}, "sites": [["Mg", "3f", 0.3845, 0, 0], ["Ru", "1a", 0, 0, 0], ["Pd", "2d", "1/3", "2/3", 0.5], ["Sn", "3g", 0.7203, 0, 0.5]], "relaxed_in": "r²SCAN", "starting_structure": "a calculated one from the Alexandria database", "slab": {"atoms": 27, "thickness_A": 11.3, "surface_cell": {"a": 3.37, "b": 13.1, "gamma": 90.0}}}, "ground_state": {"method": "r²SCAN", "program": "dft", "energy_above_hull_meV_per_atom": 8, "magnetic_order": "none"}, "notes_on_the_results": {"notes": ["Another cut of this face gives 1.13 J/m², as the mean of its two sides."]}, "run_times": {"this_property": ["The learned potential PET-OMat, first guess at the structure, which DFT may not use (9 atoms): 14 s on 4 vCPUs (AMD EPYC).", "The learned potential PET-OMat, screening and relaxations of candidate slabs, 3 runs (at most 112 atoms): from 47 s (1 face) to 3.8 min (10 faces) on 16 vCPUs (AMD EPYC), summing to 6.0 min.", "r²SCAN relaxation in a fixed cell, 4 runs (cell with vacuum): from 52 s (18 atoms, 55 k-points, 6 steps) to 6.8 min (54 atoms, 22 k-points, 6 steps) on 16 vCPUs (Intel Xeon), summing to 12 min.", "r²SCAN single point, 5 runs: from 38 s (18 atoms, 136 k-points, cell with vacuum) to 6.1 min (54 atoms, 51 k-points, cell with vacuum) on 16 vCPUs (Intel Xeon), summing to 11 min.", "r²SCAN single point, 3 runs (9 atoms): from 2.0 min (1,530 k-points) to 2.8 min (1,360 k-points) on 4 vCPUs (Intel Xeon), summing to 7.5 min.", "Together these used 8.2 vCPU-hours.", "These runs were for 4 cuts of its faces together."]}}